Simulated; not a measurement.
{"formula": "Sr2In7Sn", "space_group": "P-4m2", "property": "orbital make-up of the electronic states", "method": {"name": "r²SCAN, with Löwdin's projections of the states", "program": "our DFT code", "known_error": "In our tests on 61 crystals, our DFT code and VASP agreed within 0.05 eV on a centre and 1 point on a share nine times in ten, but another choice of orbitals often changes a share by 10 to 60% of itself, and typically moves a centre by 0.1 eV, or by 0.3 for an early metal's d and 0.7 for a metal's p."}, "notes": ["Our DFT code projects the states on free atoms' orbitals, made orthogonal by Löwdin's method, and our own script averages over energy, so counts and shares are approximate.", "A shell's centre is the mean energy of the middle 80% of its filled states, over all its element's atoms, and its marks are the means around their 10% and 90% points. Its count includes its share of the bonds, so a formally empty shell has one too.", "Energies are from the Fermi level, and states are counted down to −17 eV. A shell may have gaps between its marks, so its centre is a mean and needn't be a level. Weight in a distant band can pull a mark far out, and the centre too.", "Densities of states are of both spins, and are converged to about 5%, except beside narrow peaks and in dips. Those at the Fermi level are averaged over about 0.1 eV, so beside a steep edge they take in its tail.", "The rest of the states lies in shells that aren't named, such as most elements' outer s, or in no orbital, as between the atoms. Most metals' empty p shells aren't projected on, so their neighbours' counts and shares take in part of that weight.", "The empty d shell of Sr is projected on for the shares, and not for the counts.", "The d shell of Sr is wide enough to take in part of the neighbours' states, so its weight at the Fermi level can be too high.", "These states are calculated without spin–orbit coupling, which would split In 5p and Sn 5p.", "The remaining notes are on the crystal's structure and ground state.", "r²SCAN puts grey tin, the reference for Sn, about 0.1 eV per atom too far below white tin, the metal (against the real difference in Mehl et al., arXiv:2010.07168). So a metal's formation energy can be about 0.1 eV too high for each Sn atom, as our fit to measured intermetallics also finds, with a wide scatter. That changes its energy above the hull only where elemental Sn is a competing phase."], "values": {"filled_shells": {"In 5s": {"electrons_per_atom": 1.1, "centre_eV": -5.94, "lower_mark_eV": -9.0, "upper_mark_eV": -2.1}, "In 5p": {"electrons_per_atom": 2.3, "centre_eV": -3.16, "lower_mark_eV": -7.5, "upper_mark_eV": -0.8}, "Sn 5s": {"electrons_per_atom": 1.5, "centre_eV": -7.24, "lower_mark_eV": -9.8, "upper_mark_eV": -1.9}, "Sn 5p": {"electrons_per_atom": 2.7, "centre_eV": -3.23, "lower_mark_eV": -7.2, "upper_mark_eV": -0.9}}, "states_at_the_fermi_level_per_eV_per_atom": 0.25, "mean_states_per_eV_per_atom_in_ranges_from_the_fermi_level": {"−1.5 to 0 eV": 0.35, "−0.3 to 0 eV": 0.25, "0 to 0.3 eV": 0.3, "0 to 1.5 eV": 0.5}, "shares_at_the_fermi_level_percent": {"In 5p": 52, "In 5s": 15, "Sr 4d": 13, "Sn 5p": 9, "Sn 5s": 4, "the rest": 6}, "states_at_the_fermi_level_per_eV_per_atom_of_its_element": {"Sr 4d": 0.16, "In 5s": 0.055, "In 5p": 0.19, "Sn 5s": 0.097, "Sn 5p": 0.24}}, "structure": {"cell": {"a": 4.999, "c": 11.901}, "sites": [["Sr", "2g", 0, 0.5, 0.2494], ["In", "1a", 0, 0, 0], ["In", "1b", 0.5, 0.5, 0], ["In", "1c", 0.5, 0.5, 0.5], ["In", "2g", 0, 0.5, 0.6331], ["In", "2g", 0, 0.5, 0.8669], ["Sn", "1d", 0, 0, 0.5]], "relaxed_in": "r²SCAN", "starting_structure": "a guess, made by putting other elements into a known structure and scaling its cell"}, "ground_state": {"method": "r²SCAN", "program": "our DFT code", "energy_above_hull_meV_per_atom": 26, "magnetic_order": "none"}, "notes_on_the_results": {"notes": ["Within 1.5 eV of the Fermi level the density of states, per eV and atom and averaged over about 0.1 eV, is highest (0.66) at +1.10 eV. Within 1.5 eV of the Fermi level it is lowest (0.23) at −0.10 eV."]}, "run_times": {"this_property": ["Our DFT code, r²SCAN single point with density of states, 2 runs (10 atoms, 147 k-points, 1,014-point k-mesh for the density of states): 33 to 37 s each on 16 vCPUs (AMD EPYC).", "Of these, the runs added for the analysis of the shells (methods run: r²SCAN) used 9.9 vCPU-minutes.", "Of these, the runs added for the analysis of the Fermi level (methods run: r²SCAN) used 8.8 vCPU-minutes.", "A calculation may also rest on runs that weren't added for it."]}}